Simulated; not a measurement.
{"material": "amorphous SiO₂/largely crystalline HfO₂ with an oxide layer of 75% Ba and 25% Ga", "family": "dipole layers between amorphous silica and largely crystalline hafnia", "design": {"dopant": "Ba", "codopant": "Ga", "share": 25}, "added_cations_1e14_per_cm2": {"Ba": 5.44, "Ga": 1.81}, "method": "Learned potentials made this structure. NEP89 quenched the two films, and PET-MAD relaxed them, and then, with every mass set to 25 u, melted the middle of the stack at 5000 K, held it at 3200 K for 4.5 ps, cooled it to 1400 K in 9 ps and then to 100 K, and relaxed it. r²SCAN at 500 eV (PAW, Γ point, dipole correction) then relaxed it for up to 12 steps, towards 0.12 eV/Å. Atoms tagged 0 stayed where the potentials put them, and those tagged 2 moved as one body. The undoped stacks' and crystalline oxides' values were calculated beforehand in the DFT code, with the same PAW files. A threshold shift is the vacuum step of a blank, which is the same stack with a layer of HfO₂, less this stack's.", "check_against_measurements": "This method missed its check: for six elements, differences between mean shifts were 0.32 V off, where 0.25 was allowed and predicting no change gives 0.44. That supports a large change's direction, and not its size. The other quantities are unchecked. No measured shift was compared for Ba. No measured shift was compared for Ga.", "limits": "There is no silicon channel, gate metal or fixed charge, and the layer was put at the interface by hand. The potentials have no explicit long-range electrostatics. PET-MAD's energies favour large dipoles more than r²SCAN's do, so it probably exaggerates differences between layers. The slab's free faces can set its gap. The melt's height is fixed by an assumed volume for each oxide, which the added thickness mostly repeats.", "note": "This is one small glass. Its step scatters from glass to glass by 0.6 to 1.2 V, depending on the layer, so only the mean of many is a prediction. A state's shares are as the DFT code divides it among the atoms, and another division would give other shares.", "zero_of_the_shifts": "The blank only adds HfO₂ to HfO₂, which should shift nothing, yet its vacuum step lies 0.26 ± 0.05 V from that of the stack with no layer, for an unknown cause. So the zero of these shifts is unsure by about that much, and those from the blank were mostly more negative than the measured ones.", "threshold_shift_of_all_cells_V": {"mean": -0.986, "standard_error": 0.088, "cells": 128, "mean_from_the_stack_with_no_layer": -0.721}, "r2SCAN": {"vacuum_step_hafnia_less_silica_eV": -0.748, "slab_gap_eV": 4.336, "highest_filled_state_shares": {"Si": 0.0, "O": 0.96, "Hf": 0.04, "Ga": 0.0, "Ba": 0.0}, "lowest_empty_state_shares": {"Si": 0.04, "O": 0.62, "Hf": 0.12, "Ga": 0.1, "Ba": 0.13}, "threshold_shift_V": -0.778, "largest_force_left_eV_per_angstrom": 0.069, "dopants": {"Ba": {"effective_coordination_number": 4.73, "oxygen_bond_angstrom": 2.681, "share_of_its_oxygens_on_Si": 0.7, "share_of_its_oxygens_on_Hf": 0.3}, "Ga": {"effective_coordination_number": 3.82, "oxygen_bond_angstrom": 1.854, "share_of_its_oxygens_on_Si": 0.38, "share_of_its_oxygens_on_Hf": 0.62}}, "Si_O_Si_bridges": 43, "oxygens_on_one_Si": 11, "O_O_bonds": 0}, "structure_from_the_learned_potentials": {"cell_angstrom": [10.5, 10.5, 30.0], "elements": "Si Si O O Si O Si O Si Si O O O O O O Si O O Si O O Si O O O O O Si O O O O Si O O Si Si O O Si O Si Si O O Si Si O O O O O O Si O O O O O O O Si O O Si O Si Si O O Si O O O Hf Hf O Hf Hf O Hf Hf O O O O O O Hf O O O O O O O O O Hf Hf O O O Hf Hf O O O Hf O O O O Hf O Hf O O Hf Hf O Hf Hf Hf Hf O O O O O Hf O Hf O O O O O Hf O O O Hf O O O Ga O Ga O O Ba O O Ba Ba Ba Ba Ba O", "tags": "10101111000111100010000110110000000110011110001110101001110001100001000111221222111212212211122122212112111212222121112212112121112222112121112211111111111111111", "positions_angstrom": [[10.161, 5.174, 11.247], [3.743, 7.962, 6.463], [6.914, 9.794, 16.604], [6.683, 7.696, 8.358], [7.692, 6.832, 11.571], [1.416, 8.02, 9.71], [6.455, 10.028, 15.099], [2.756, 5.672, 9.587], [7.82, 4.75, 7.516], [2.595, 2.684, 7.792], [5.491, 1.182, 6.629], [2.1, 9.916, 12.344], [4.536, 6.7, 13.432], [5.518, 0.863, 14.868], [5.788, 9.918, 10.758], [7.615, 5.301, 9.035], [2.109, 6.927, 8.772], [10.08, 1.79, 8.629], [6.246, 6.642, 10.81], [6.416, 6.373, 9.243], [4.412, 10.348, 8.591], [3.906, 3.559, 8.112], [4.159, 0.345, 7.055], [7.763, 10.191, 14.09], [5.554, 8.814, 14.497], [9.396, 4.462, 7.353], [7.151, 2.92, 14.721], [4.2, 1.467, 10.729], [6.806, 7.455, 6.746], [1.114, 6.364, 7.641], [6.284, 1.548, 9.126], [2.072, 2.208, 9.229], [2.573, 7.153, 5.611], [4.028, 4.717, 9.233], [5.128, 5.672, 8.58], [10.463, 3.744, 10.442], [10.147, 7.97, 9.922], [6.64, 1.864, 7.56], [7.368, 5.939, 6.491], [2.858, 3.01, 12.458], [0.685, 10.349, 11.849], [7.204, 7.383, 13.018], [9.355, 10.209, 14.535], [9.496, 8.738, 6.818], [3.752, 9.564, 6.163], [1.523, 3.654, 7.119], [5.622, 2.493, 14.399], [0.549, 2.323, 9.872], [4.517, 4.056, 10.636], [0.493, 5.216, 5.423], [0.479, 5.408, 12.591], [6.892, 3.44, 7.283], [8.546, 5.447, 11.786], [9.544, 8.254, 8.379], [1.056, 6.641, 6.048], [10.352, 9.411, 10.79], [9.801, 8.79, 15.21], [0.432, 1.31, 11.125], [3.296, 7.754, 8.027], [2.926, 1.389, 6.902], [8.011, 1.134, 7.163], [10.1, 10.455, 13.116], [4.202, 2.79, 11.677], [10.473, 7.84, 5.866], [5.292, 7.533, 6.13], [9.605, 1.288, 7.135], [10.063, 10.273, 6.753], [5.163, 0.553, 9.841], [0.107, 3.94, 6.415], [7.954, 8.522, 6.276], [10.096, 2.412, 6.026], [5.888, 7.237, 14.088], [3.056, 4.194, 19.276], [3.477, 2.188, 20.718], [2.013, 4.038, 22.76], [8.733, 0.537, 24.142], [7.241, 2.21, 18.989], [4.732, 7.542, 22.566], [3.486, 0.539, 24.151], [6.147, 2.288, 23.041], [6.559, 6.421, 15.283], [1.849, 9.457, 19.205], [1.971, 2.283, 19.36], [9.984, 4.041, 22.556], [1.682, 2.517, 17.235], [9.983, 0.54, 22.559], [4.782, 2.292, 24.518], [8.563, 9.229, 20.448], [4.732, 0.542, 22.564], [0.9, 5.789, 23.041], [8.613, 2.508, 20.433], [8.717, 5.878, 20.207], [0.652, 0.612, 19.086], [9.981, 7.54, 22.556], [2.013, 7.541, 22.761], [4.467, 3.244, 15.208], [10.03, 2.291, 24.516], [7.59, 9.29, 24.565], [7.59, 5.785, 24.57], [7.273, 9.384, 18.617], [6.147, 9.289, 23.043], [0.649, 2.294, 20.964], [5.944, 0.601, 18.829], [2.34, 2.289, 24.577], [9.725, 7.616, 20.378], [9.69, 0.557, 20.431], [0.766, 7.623, 19.034], [2.341, 9.29, 24.576], [0.606, 9.348, 20.907], [3.485, 7.539, 24.153], [7.262, 0.539, 22.75], [4.732, 4.046, 22.566], [2.012, 0.539, 22.763], [5.922, 9.356, 20.902], [0.9, 2.288, 23.045], [6.003, 2.233, 20.878], [0.215, 3.75, 17.047], [3.426, 6.872, 19.064], [10.032, 9.285, 24.516], [8.736, 7.535, 24.142], [9.687, 4.215, 20.587], [7.589, 2.286, 24.565], [4.613, 0.473, 20.371], [4.847, 7.63, 20.345], [0.899, 9.288, 23.044], [1.757, 5.81, 19.021], [7.262, 4.039, 22.751], [8.612, 3.046, 17.48], [9.562, 0.927, 15.564], [3.444, 9.212, 20.42], [7.259, 7.537, 22.758], [3.485, 4.039, 24.152], [10.031, 5.786, 24.513], [8.735, 4.036, 24.14], [0.768, 5.766, 20.898], [1.496, 9.334, 17.145], [4.782, 5.79, 24.528], [6.044, 7.785, 18.753], [2.339, 5.79, 24.572], [4.745, 3.866, 20.422], [8.95, 8.277, 18.034], [5.498, 5.743, 20.875], [4.784, 9.291, 24.522], [6.145, 5.786, 23.049], [3.152, 0.612, 18.765], [5.464, 2.589, 12.75], [5.901, 3.719, 18.762], [10.292, 8.819, 16.996], [9.935, 3.764, 15.222], [8.608, 2.507, 15.667], [8.485, 0.586, 18.772], [1.171, 5.493, 17.058], [9.106, 6.086, 14.519], [8.538, 7.931, 10.764], [0.421, 3.98, 19.054], [2.98, 0.788, 15.962], [5.276, 5.624, 17.243], [2.636, 4.865, 13.923], [3.795, 8.353, 11.483], [8.058, 0.192, 11.253], [10.305, 6.319, 10.12]]}, "structure_after_r2SCAN": {"cell_angstrom": [10.5, 10.5, 30.0], "elements": "Si Si O O Si O Si O Si Si O O O O O O Si O O Si O O Si O O O O O Si O O O O Si O O Si Si O O Si O Si Si O O Si Si O O O O O O Si O O O O O O O Si O O Si O Si Si O O Si O O O Hf Hf O Hf Hf O Hf Hf O O O O O O Hf O O O O O O O O O Hf Hf O O O Hf Hf O O O Hf O O O O Hf O Hf O O Hf Hf O Hf Hf Hf Hf O O O O O Hf O Hf O O O O O Hf O O O Hf O O O Ga O Ga O O Ba O O Ba Ba Ba Ba Ba O", "tags": "10101111000111100010000110110000000110011110001110101001110001100001000111221222111212212211122122212112111212222121112212112121112222112121112211111111111111111", "positions_angstrom": [[10.246, 5.224, 11.189], [3.743, 7.962, 6.463], [7.133, 9.978, 16.518], [6.683, 7.696, 8.358], [7.769, 6.874, 11.53], [1.448, 8.033, 9.714], [6.587, 10.157, 15.052], [2.755, 5.668, 9.574], [7.82, 4.75, 7.516], [2.595, 2.684, 7.792], [5.491, 1.182, 6.629], [2.177, 9.956, 12.286], [4.693, 6.787, 13.441], [5.638, 0.972, 14.755], [5.81, 9.923, 10.753], [7.615, 5.301, 9.035], [2.109, 6.927, 8.772], [10.08, 1.79, 8.629], [6.304, 6.647, 10.811], [6.416, 6.373, 9.243], [4.412, 10.348, 8.591], [3.906, 3.559, 8.112], [4.159, 0.345, 7.055], [7.902, 10.267, 14.04], [5.696, 8.912, 14.49], [9.396, 4.462, 7.353], [7.398, 2.929, 14.481], [4.191, 1.463, 10.703], [6.806, 7.455, 6.746], [1.114, 6.364, 7.641], [6.284, 1.548, 9.126], [2.072, 2.208, 9.229], [2.573, 7.153, 5.611], [4.028, 4.717, 9.233], [5.128, 5.672, 8.58], [10.494, 3.771, 10.411], [10.179, 8.0, 9.895], [6.64, 1.864, 7.56], [7.368, 5.939, 6.491], [3.002, 2.872, 12.632], [0.747, 10.367, 11.791], [7.319, 7.541, 12.928], [9.486, 10.247, 14.514], [9.496, 8.738, 6.818], [3.752, 9.564, 6.163], [1.523, 3.654, 7.119], [5.834, 2.582, 14.258], [0.554, 2.336, 9.86], [4.45, 4.062, 10.662], [0.493, 5.216, 5.423], [0.65, 5.516, 12.463], [6.892, 3.44, 7.283], [8.648, 5.509, 11.774], [9.544, 8.254, 8.379], [1.056, 6.641, 6.048], [10.401, 9.467, 10.718], [9.941, 8.845, 15.208], [0.466, 1.352, 11.131], [3.296, 7.754, 8.027], [2.926, 1.389, 6.902], [8.011, 1.134, 7.163], [10.202, 10.402, 13.068], [4.261, 2.752, 11.689], [10.473, 7.84, 5.866], [5.292, 7.533, 6.13], [9.605, 1.288, 7.135], [10.063, 10.273, 6.753], [5.173, 0.551, 9.837], [0.107, 3.94, 6.415], [7.954, 8.522, 6.276], [10.096, 2.412, 6.026], [6.064, 7.361, 14.037], [3.373, 4.535, 18.9], [3.767, 2.52, 20.381], [2.346, 4.339, 22.432], [9.066, 0.838, 23.814], [7.532, 2.494, 18.71], [5.065, 7.843, 22.239], [3.819, 0.84, 23.824], [6.48, 2.589, 22.713], [6.828, 6.538, 15.17], [2.198, 9.753, 18.858], [2.278, 2.562, 19.001], [10.317, 4.342, 22.228], [1.965, 2.786, 16.869], [10.316, 0.841, 22.232], [5.115, 2.593, 24.19], [8.863, 9.564, 20.314], [5.065, 0.844, 22.236], [1.233, 6.09, 22.714], [8.929, 2.813, 20.13], [9.015, 6.163, 19.96], [0.958, 0.898, 18.761], [10.314, 7.841, 22.229], [2.346, 7.842, 22.434], [4.742, 3.449, 15.025], [10.364, 2.592, 24.188], [7.924, 9.591, 24.238], [7.923, 6.086, 24.243], [7.473, 9.663, 18.556], [6.48, 9.59, 22.716], [0.979, 2.597, 20.631], [6.214, 0.925, 18.556], [2.673, 2.59, 24.249], [9.984, 7.939, 20.043], [10.009, 0.861, 20.123], [0.97, 7.893, 18.555], [2.674, 9.59, 24.248], [0.942, 9.585, 20.539], [3.818, 7.84, 23.826], [7.595, 0.84, 22.422], [5.065, 4.347, 22.238], [2.345, 0.84, 22.436], [6.251, 9.649, 20.52], [1.232, 2.59, 22.717], [6.309, 2.546, 20.576], [0.463, 3.977, 16.738], [3.59, 7.271, 18.78], [10.364, 9.586, 24.188], [9.069, 7.836, 23.815], [9.998, 4.507, 20.275], [7.922, 2.587, 24.237], [4.882, 0.797, 20.062], [5.083, 7.923, 20.034], [1.232, 9.589, 22.717], [2.005, 6.085, 18.67], [7.596, 4.34, 22.423], [8.894, 3.301, 17.193], [9.791, 1.033, 15.422], [3.745, 9.546, 20.156], [7.592, 7.838, 22.43], [3.818, 4.34, 23.825], [10.364, 6.087, 24.185], [9.068, 4.337, 23.813], [1.094, 6.085, 20.537], [1.762, 9.608, 16.823], [5.115, 6.091, 24.2], [6.261, 8.028, 18.466], [2.672, 6.09, 24.245], [5.045, 4.166, 20.099], [9.162, 8.524, 18.015], [5.75, 6.043, 20.536], [5.117, 9.592, 24.194], [6.478, 6.088, 22.721], [3.441, 0.899, 18.468], [5.634, 2.586, 12.603], [6.209, 4.014, 18.463], [10.61, 8.845, 16.957], [10.209, 3.86, 14.904], [8.881, 2.635, 15.422], [8.751, 0.846, 18.529], [1.384, 5.747, 16.677], [9.313, 6.252, 14.41], [8.61, 7.966, 10.723], [0.72, 4.254, 18.723], [2.852, 0.996, 15.257], [5.381, 5.859, 17.012], [2.784, 4.954, 13.887], [3.852, 8.346, 11.448], [8.08, 0.219, 11.318], [10.334, 6.338, 10.032]]}, "run_times": ["melt and quench of 2 cells with the learned potential PET-MAD, 64 runs (161 atoms): 2,061 to 5,702 s each on 4 vCPUs (AMD EPYC, Intel Xeon).", "r²SCAN relaxation, 128 runs (161 atoms): 118 to 1,322 s each on 16 vCPUs (AMD EPYC, Intel Xeon).", "HSE06 single point, 4 runs (161 atoms): 533 to 965 s each on 16 vCPUs (AMD EPYC, Intel Xeon)."]}